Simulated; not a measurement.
{"formula": "Cs2WBr2Cl4", "space_group": "I4/mmm", "property": "relaxed structure and formation energy", "method": {"name": "r²SCAN+U+rVV10 (U = 3 eV on W)", "program": "dft", "known_error": "On oxides and halides with a U in our tests, it missed measured formation enthalpies by 0.03 eV per atom and volumes by 2% on average. Its competing phases and elements may have used any of our builds. Put on one zero, their energies agreed within 0.13 meV per atom in nine of ten, but about one magnetic run in fifty ended in another state."}, "notes": ["A learned potential took the relaxation's first steps, and DFT finished it. No distortion of lower symmetry was looked for, except any that an order of spins or orbitals brings, so the crystal may be unstable against one.", "The values with spin–orbit coupling rest on a further run, with no atom moved and the spins started along c. All the others leave it out.", "The hull is built from a list of measured and predicted phases of these elements, in the same method. Most of those were relaxed by a learned potential and then loosely by DFT, which in a few left the potential's cell as it was.", "The energies of the metals with a U, and of O₂, F₂ and Cl₂, each have a shift that is fitted to measured formation enthalpies.", "The formation energy is relative to bcc Cs, W's fitted energy, solid Br₂ and Cl₂'s fitted energy.", "Our list of phases has no other structure of this formula, so none was compared.", "Its gap is called direct or indirect in the zone of the magnetic cell, which is twice as large as the crystal's primitive cell and folds its bands.", "The formation energy isn't corrected for spin–orbit coupling.", "The magnetic orders were compared without spin–orbit coupling, which is strong on W, and can change which is lowest.", "r²SCAN+U+rVV10 can choose the wrong magnetic order, or give one to a crystal that really has none."], "caution": "Some of these results are doubtful; see the notes after them.", "values": {"formation_energy_eV_per_atom": -1.609, "energy_above_hull_meV_per_atom": 0, "band_gap_eV": 1.61, "gap_is_direct": true, "least_direct_gap_eV": 1.61, "density_g_per_cm3": 4.44, "volume_Å3_per_atom": 31.22, "magnetic_order": "antiferromagnetic", "kind_of_order_is_decided_in_this_method": true, "net_moment_μB_per_formula_unit": 0.0, "band_gap_with_spin_orbit_eV": 1.49, "dimensions_of_bonding": 3, "is_polar": false, "nearest_neighbours_Å": {"W–Cl": 2.39, "W–Br": 2.59, "Cs–Br": 3.66}, "neighbours": {"Cs": "4 Br at 3.66 Å and 8 Cl at 3.69 Å [CsBr₄Cl₈ cuboctahedron]", "W": "4 Cl at 2.39 Å and 2 Br at 2.59 Å [WCl₄Br₂ octahedron]", "Br": "1 W at 2.59 Å and 4 Cs at 3.66 Å", "Cl": "1 W at 2.39 Å and 4 Cs at 3.69 Å"}, "lowest_mixture_of_other_formulas": [{"formula": "Cs2WCl6", "space_group": "Fm-3m", "share_of_atoms": 0.667, "formation_energy_eV_per_atom": -1.737, "structure_is_from": "the Materials Project"}, {"formula": "Cs2WBr6", "space_group": "Fm-3m", "share_of_atoms": 0.333, "formation_energy_eV_per_atom": -1.351, "structure_is_from": "the Materials Project"}], "energy_above_that_mixture_meV_per_atom": -1}, "structure": {"cell": {"a": 7.325, "c": 10.472}, "sites": [["Cs", "4d", 0, 0.5, 0.25], ["W", "2a", 0, 0, 0], ["Br", "4e", 0, 0, 0.2475], ["Cl", "8h", 0.2304, 0.2304, 0]], "relaxed_in": "r²SCAN+U+rVV10 (U = 3 eV on W)", "before_relaxation": {"source": "a calculated one from the Alexandria database", "space_group": "I4/mmm", "cell": {"a": 7.652, "c": 10.688}, "sites": [["Cs", "4d", 0, 0.5, 0.25], ["W", "2a", 0, 0, 0], ["Br", "4e", 0, 0, 0.2407], ["Cl", "8h", 0.2214, 0.2214, 0]]}}, "notes_on_the_results": {"notes": ["Occupations of the d shells' natural orbitals, out of 1 for each spin, with U = 3 eV on W: W, majority 0.99 × 2, 0.42, 0.40, 0.24 and minority 0.37 × 2, 0.18, 0.14 × 2.", "The electrons with a U may settle in several states, and this is the lowest that a search found in this cell.", "The gap in r²SCAN+U+rVV10 may be too narrow, but a U on Mo or W can also open a gap in a crystal that is really a metal."]}, "run_times": {"relaxation_and_ground_state": ["The learned potential PET-MAD, first guess at the structure, which DFT may not use (9 atoms): 16 s on 4 vCPUs (AMD EPYC).", "r²SCAN+U+rVV10 single point, 9 runs (spin-polarised): from 16 s (9 atoms, 45 k-points) to 60 s (9 atoms, 5×5×5 k-mesh) on 4 vCPUs (Intel Xeon), summing to 5.1 min.", "r²SCAN+U+rVV10 single point, 3 runs (18 atoms, spin-polarised): from 21 s (32 k-points, light settings) to 30 s (64 k-points) on 16 vCPUs (Intel Xeon), summing to 74 s.", "r²SCAN+U+rVV10 search for the lowest filling of the orbitals, 2 runs (spin-polarised, light settings): 1.7 min (18 atoms, 4 k-points) and 4.6 min (9 atoms, 2×2×2 k-mesh) on 4 vCPUs (Intel Xeon).", "r²SCAN+U+rVV10 relaxation (9 atoms, 45 k-points, spin-polarised, 5 steps): 9 s on 16 vCPUs (Intel Xeon).", "r²SCAN+U+rVV10 single point (9 atoms, 75 k-points, light settings): 19 s on 4 vCPUs (Intel Xeon).", "r²SCAN+U+rVV10 single point with band energies, 4 runs (18 atoms, spin-polarised): from 14 s (18 k-points, bands at 10 k-points) to 36 s (64 k-points, bands at 29 k-points) on 16 vCPUs (Intel Xeon), summing to 90 s.", "r²SCAN+U+rVV10+SOC single point with band energies, 2 runs (18 atoms, 18 k-points): 17 s (with a search for the band edges over many further k-points) and 24 s (bands at 10 k-points) on 16 vCPUs (AMD EPYC).", "Together these used 1.8 vCPU-hours."]}}